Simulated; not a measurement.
{"property": "core-level binding energies and their shifts (XPS)", "surface": "bare AlN(10-10)", "species": "AlEt3 (triethylaluminium), adsorbed whole. Its Al is bonded to 1 N of the surface; 1 of its C is bonded to 1 Al of the surface.", "structure_from": "r²SCAN+rVV10 in our DFT code relaxed it, after a search with a learned potential. It's the lowest structure found in which the adsorbate stays whole, but the search also met a lower product of a reaction. In that functional it lies at -3.55 eV from the clean slab and the free adsorbate.", "series": ["Core levels after adsorption of compounds of Al on bare AlN(10-10), changing the ligands", "Core levels after adsorption of AlEt3 on the bare nonpolar faces of hexagonal semiconductors, changing the compound"], "slab": "The slab was cut from the bulk crystal, with 4 bilayers and a bare, relaxed back. The lowest 2 are held. Here its cell has 49 Al, 48 N, 6 C and 15 H in all, on 0.93 nm², which makes 1.08 of the added species per nm².", "definition": "A binding energy is the energy that takes one electron out of that atom's core shell, with the other electrons relaxed and the nuclei held, as in the main line of an X-ray photoelectron spectrum (XPS). It counts from the clean face's vacuum level, with the substrate's own lines held where they are on the clean face, as spectra are aligned in practice. A measured spectrum counts from the sample's Fermi level, and so lies several eV lower, so it's the distances between the lines here, the substrate's included, that compare with one. A shift is this line less the other, so that a positive one is a higher binding energy. Its initial-state part is the change in the depth of the shell's Kohn–Sham level without a hole, and its final-state part is the rest, which is negative where the hole is better screened. Satellites, multiplets and vibrations are left out.", "method": "Plane-wave PAW DFT in VASP 6.6.1, in r²SCAN, HSE06 and PBEsol, all on that one structure, with a cutoff of 450 eV, real-space projectors, Gaussian smearing of 0.05 eV, the Γ point, and the Coulomb kernel cut off across the vacuum. The PAW files are Al_GW, N_GW, C and H. Each energy is the difference of two self-consistent total energies, with and without the hole (ΔSCF). The hole is spherical and has no spin, and the rest of the core is frozen. The runs have no spin. The electron leaves the slab. Our own classical correction turns the thin slab, with a hole in every cell, into a thick solid with one hole. It treats the hole as a charge in a layered dielectric (after Komsa and Pasquarello, Phys. Rev. Lett. 110, 095505, 2013), whose permittivity is the slab's own answer to a field in r²SCAN. With a hole the bands' fillings are held, with few or no empty bands, so VASP's warnings of too few bands and of their order are expected. The energy is minimised until a step gains under 3 meV, or for at most 16 steps (twice, if those still gain over 30), in PBEsol from the ground state's orbitals, and then in each other functional from the last one's. That aims at the state which grows out of the ground state, though where the hole pulls an empty level down, electrons can drift into it. Charges are Bader's, from critic2, and count the hole's own. They're only a rough guide to a shift, since a hole makes its atom's basin swell, and the border between two atoms of one element moves easily. So a species' gain of Bader electrons overstates what the hole draws from the slab, most of all where its atom is bonded to the surface. A bond here is a distance within about 0.4 Å of the sum of two covalent radii.", "scale": "The calculation gives only differences, so each functional is made to match one measured line of each element, which no shift depends on: Al 2p3/2 at 72.7 eV from the Fermi level in aluminium (as given by Preobrajenski et al., 2021), with HSE06 made to match r²SCAN on AlCl3 gas instead; C 1s at 290.84 eV in CH4 gas (as given by Wang and Chong, 2025); N 1s at 405.52 eV in NH3 gas (as given by Jana and Herbert, 2023). ", "known_errors": "Our lab check was on OH, water and small molecules on oxides, half of them on TiO₂. r²SCAN missed 14 measured shifts between two lines of one element in one sample by 0.30 eV on average, or 11% of their mean size (HSE06 by 0.31 eV and PBEsol by 0.29 eV), and by 1.1 at most, and had the right sign in 14 of the 14 of 0.2 eV or more. It missed 4 distances between lines of unlike elements by 0.34 eV on average, or 0.16% (HSE06 by 0.26 eV and PBEsol by 0.53 eV), and by 0.5 at most. That met our own marks. It had no case like this one, with such a species on this sort of substrate, so these values' errors may be larger. The scale of Al is set in a metallic crystal, and carries over to other materials less well. On such scales r²SCAN's binding energies of gases were off from measurements by -0.1 to +0.1 eV for Sn, -1.2 to -0.3 eV for Ti, -1.1 to -0.3 eV for Cr, +0.3 to +0.4 eV for Fe and +0.2 to +0.9 eV for Co (at most 0.3%), and no other element was tested. A distance between such a line and another element's has that error too, and shifts between like compounds should be surer. On the molecules by which we chose the PAW files, r²SCAN's shifts differed on average from those of all-electron PySCF, whose whole core relaxes, by 0.15 eV for Al (6%; 6 molecules; 0.09 eV in the final-state part alone), 0.05 eV for C (1%; 10 molecules; 0.03 eV in the final-state part alone) and 0.04 eV for N (1%; 8 molecules; 0.02 eV in the final-state part alone). In tests on a few insulators and semiconductors, a line moved by 0.03 eV on average and 0.16 at most with the holes twice as far apart, at the same coverage (21 holes, in PBEsol); by 0.03 eV on average and 0.10 at most with a thicker slab (9 holes, in PBEsol); by 0.01 eV on average and 0.08 at most with a finer k-mesh (15 holes, in PBEsol); by 0.03 eV on average and 0.13 at most with a cutoff of 600 eV and exact projectors (9 holes, in r²SCAN). Between our thin slabs of one compound, the distance of the substrate's own lines from each other varies by up to about 0.4 eV (0.7 in SrTiO₃). No shift of a surface species from a free molecule was checked against measurements, and such a one also has the error of the face's vacuum level. The lines are for this coverage, and include the field of the species in the other cells. In three PBEsol tests outside metals, a quarter of the coverage moved a line by 0.14 to 0.37 eV, or 14 to 27% of the species' change to the vacuum level. A line also depends on its structure: bonds 0.02 Å shorter moved one molecule's Hf 4f by 0.22 eV.", "doubts_on_the_structure": ["It counts as whole, but has 1 Al–C bond stretched by over 18%, and so has gone part of the way to a reaction."], "substrate": {"about": "Its own lines are of a hole on one atom near the clean slab's middle, which is only 4 Å under its outermost atoms, moved by their initial-state shifts to the mean of that element's atoms there.", "binding_energy_eV": {"Al 2p3/2": {"r²SCAN": 77.53, "HSE06": 77.4, "PBEsol": 77.48}, "N 1s": {"r²SCAN": 401.11, "HSE06": 401.12, "PBEsol": 401.35}}, "electronic_permittivity_in_the_slab's_middle_in_r²SCAN": 4.3, "change_of_the_vacuum_level_from_the_clean_face's_in_r²SCAN_eV": -0.51}, "lines": [{"line": "Al 2p3/2", "atom": "Al1", "which_is": "Al in AlEt3, bonded to 2 C, and to N of the surface", "atoms_like_it_with_itself": 1, "bond_lengths_ang": {"C": [1.99, 2.0], "surface N": [1.86]}, "height_over_the_clean_face's_outermost_heavy_atom_ang": 1.9, "binding_energy_eV": {"r²SCAN": 78.17, "HSE06": 78.1, "PBEsol": 78.07}, "shifts": [{"from": "the substrate's own line", "eV": {"r²SCAN": 0.63, "HSE06": 0.69, "PBEsol": 0.59}, "initial-state_part_in_r²SCAN_eV": 0.43, "final-state_part_in_r²SCAN_eV": 0.2}, {"from": "free AlEt3's Al bonded to 3 C", "eV": {"r²SCAN": -0.74, "HSE06": -0.78, "PBEsol": -0.8}, "initial-state_part_in_r²SCAN_eV": 0.66, "final-state_part_in_r²SCAN_eV": -1.4}], "in_r²SCAN": {"bader_charge_without_and_with_the_hole_e": [2.3, 2.31], "species'_gain_of_bader_electrons_with_the_hole": 0.28, "correction_for_the_hole's_images_already_included_eV": 3.7}}, {"line": "C 1s", "atom": "C2", "which_is": "C in AlEt3, bonded to 2 H and C, and to Al of the surface", "atoms_like_it_with_itself": 1, "bond_lengths_ang": {"H": [1.1, 1.11], "C": [1.54], "surface Al": [2.08]}, "height_over_the_clean_face's_outermost_heavy_atom_ang": 2.1, "binding_energy_eV": {"r²SCAN": 289.24, "HSE06": 289.24, "PBEsol": 289.33}, "shifts": [{"from": "free AlEt3's C bonded to 2 H, C and Al", "eV": {"r²SCAN": -0.12, "HSE06": -0.16, "PBEsol": -0.15}, "initial-state_part_in_r²SCAN_eV": 1.22, "final-state_part_in_r²SCAN_eV": -1.34}], "in_r²SCAN": {"bader_charge_without_and_with_the_hole_e": [-0.76, -1.37], "species'_gain_of_bader_electrons_with_the_hole": 0.17, "correction_for_the_hole's_images_already_included_eV": 3.72}}, {"line": "C 1s", "atom": "C3", "which_is": "C in AlEt3, bonded to 2 H, C and Al", "atoms_like_it_with_itself": 2, "bond_lengths_ang": {"H": [1.1, 1.1], "C": [1.54], "Al": [1.99]}, "height_over_the_clean_face's_outermost_heavy_atom_ang": 2.8, "binding_energy_eV": {"r²SCAN": 288.58, "HSE06": 288.6, "PBEsol": 288.69}, "shifts": [{"from": "free AlEt3's C bonded to 2 H, C and Al", "eV": {"r²SCAN": -0.78, "HSE06": -0.8, "PBEsol": -0.79}, "initial-state_part_in_r²SCAN_eV": 0.42, "final-state_part_in_r²SCAN_eV": -1.2}], "in_r²SCAN": {"bader_charge_without_and_with_the_hole_e": [-0.61, -1.3], "species'_gain_of_bader_electrons_with_the_hole": 0.14, "range_of_the_like_atoms'_initial-state_shifts_from_this_one_eV": [0.0, 0.14], "correction_for_the_hole's_images_already_included_eV": 3.84}}, {"line": "C 1s", "atom": "C4", "which_is": "C in AlEt3, bonded to 3 H and C", "atoms_like_it_with_itself": 2, "bond_lengths_ang": {"H": [1.09, 1.1, 1.11], "C": [1.54]}, "height_over_the_clean_face's_outermost_heavy_atom_ang": 2.4, "binding_energy_eV": {"r²SCAN": 289.85, "HSE06": 289.86, "PBEsol": 289.82}, "shifts": [{"from": "free AlEt3's C bonded to 3 H and C", "eV": {"r²SCAN": -0.49, "HSE06": -0.49, "PBEsol": -0.55}, "initial-state_part_in_r²SCAN_eV": 1.11, "final-state_part_in_r²SCAN_eV": -1.6}], "in_r²SCAN": {"bader_charge_without_and_with_the_hole_e": [-0.02, -1.11], "species'_gain_of_bader_electrons_with_the_hole": 0.15, "range_of_the_like_atoms'_initial-state_shifts_from_this_one_eV": [0.0, 0.13], "correction_for_the_hole's_images_already_included_eV": 3.74}}, {"line": "C 1s", "atom": "C5", "which_is": "C in AlEt3, bonded to 3 H and C", "atoms_like_it_with_itself": 1, "bond_lengths_ang": {"H": [1.09, 1.09, 1.1], "C": [1.54]}, "height_over_the_clean_face's_outermost_heavy_atom_ang": 2.5, "binding_energy_eV": {"r²SCAN": 289.79, "HSE06": 289.78, "PBEsol": 289.77}, "shifts": [{"from": "free AlEt3's C bonded to 3 H and C", "eV": {"r²SCAN": -0.56, "HSE06": -0.57, "PBEsol": -0.6}, "initial-state_part_in_r²SCAN_eV": 0.92, "final-state_part_in_r²SCAN_eV": -1.48}], "in_r²SCAN": {"bader_charge_without_and_with_the_hole_e": [-0.04, -1.12], "species'_gain_of_bader_electrons_with_the_hole": 0.15, "correction_for_the_hole's_images_already_included_eV": 3.76}}, {"line": "Al 2p3/2", "atom": "Al6", "which_is": "surface Al bonded to 3 N, and to C of the species", "atoms_like_it_with_itself": 1, "bond_lengths_ang": {"N": [1.87, 1.88, 1.9], "species C": [2.08]}, "height_over_the_clean_face's_outermost_heavy_atom_ang": 0.1, "binding_energy_eV": {"r²SCAN": 78.12, "HSE06": 78.01, "PBEsol": 78.02}, "shifts": [{"from": "the substrate's own line", "eV": {"r²SCAN": 0.59, "HSE06": 0.61, "PBEsol": 0.54}, "initial-state_part_in_r²SCAN_eV": 0.53, "final-state_part_in_r²SCAN_eV": 0.06}], "in_r²SCAN": {"bader_charge_without_and_with_the_hole_e": [2.39, 2.59], "correction_for_the_hole's_images_already_included_eV": 3.47}}, {"line": "N 1s", "atom": "N7", "which_is": "surface N bonded to 3 Al, and to Al of the species", "atoms_like_it_with_itself": 1, "bond_lengths_ang": {"Al": [1.87, 1.87, 1.9], "species Al": [1.86]}, "height_over_the_clean_face's_outermost_heavy_atom_ang": 0.0, "binding_energy_eV": {"r²SCAN": 401.13, "HSE06": 401.15, "PBEsol": 401.34}, "shifts": [{"from": "the substrate's own line", "eV": {"r²SCAN": 0.02, "HSE06": 0.03, "PBEsol": -0.01}, "initial-state_part_in_r²SCAN_eV": -0.1, "final-state_part_in_r²SCAN_eV": 0.12}], "in_r²SCAN": {"bader_charge_without_and_with_the_hole_e": [-2.42, -1.79], "correction_for_the_hole's_images_already_included_eV": 3.47}}], "agreement_of_the_functionals": {"shifts_whose_sign_they_agree_on": 7, "shifts_whose_sign_they_disagree_on": 0, "other_shifts_within_0.1_eV_of_zero_in_one_or_more": 1, "their_mean_span": "0.05 eV, or 11% of the shifts' mean size"}, "clean_face's_top_atoms'_binding_energies_in_r²SCAN_eV": ["N bonded to 3 Al, 0.0 Å deep: 400.17", "Al bonded to 3 N, 0.2 Å deep: 78.31", "Al bonded to 4 N, 0.8 Å deep: 77.14", "N bonded to 4 Al, 0.8 Å deep: 401.69"], "structure": {"about": "In Å, with z along the outward normal. The atoms with lines are numbered, and the rest of the species and the slab's nearest atoms follow.", "cell_ang": [[10.556, 0.0, 0.0], [-4.685, 8.773, 0.0], [0.0, 0.0, 23.0]], "atoms": ["Al1 0.00 0.00 0.00", "C2 0.94 -2.17 0.24", "C3 1.22 1.25 0.96", "C4 1.23 2.74 0.57", "C5 -0.04 -3.31 0.57", "Al6 0.98 -1.81 -1.81", "N7 0.10 -0.13 -1.85", "C -3.03 0.60 0.47", "C -1.75 -0.11 0.96", "H -3.85 0.56 1.20", "H -2.88 1.66 0.23", "H -3.38 0.02 -0.41", "H -2.01 -1.16 1.11", "H -1.53 0.28 1.96", "H 0.24 3.17 0.40", "H 1.72 3.38 1.32", "H 1.85 2.81 -0.34", "H 2.25 0.90 0.93", "H 0.91 1.19 2.02", "H -1.08 -3.03 0.35", "H 0.20 -4.21 0.01", "H -0.04 -3.58 1.63", "H 1.97 -2.57 0.30", "H 0.97 -1.48 1.11", "Al -1.54 -0.40 -2.71", "Al 1.24 1.09 -2.70", "N -0.06 -3.07 -2.71", "N 2.63 -1.63 -2.69", "Al 6.45 1.20 -2.01", "Al 11.89 4.12 -2.01", "N -2.59 -1.65 -1.90", "N 2.87 1.27 -1.90", "Al -1.77 -3.20 -2.07", "N 5.61 2.75 -1.88", "Al 6.68 4.01 -2.66", "N 8.14 1.29 -2.74", "N 10.88 2.75 -2.74", "N 5.42 -0.17 -2.70", "N 8.33 4.22 -1.88", "N -2.82 -4.57 -2.70", "Al 9.15 2.69 -2.14", "Al -4.25 -1.86 -2.64", "N 1.47 0.57 -4.52", "N -1.24 -0.88 -4.53", "Al 9.43 5.48 -2.64", "Al -0.35 -2.55 -4.53", "Al 2.36 -1.10 -4.53", "Al 3.97 2.53 -2.64"]}, "run_times": ["the ground state of a slab in VASP, in PBEsol and then r²SCAN and then HSE06, with its answer to a field (118 atoms): 873 s on 16 vCPUs (AMD EPYC).", "a core hole of a slab in VASP, in PBEsol and then r²SCAN and then HSE06, 7 runs (118 atoms): 275 to 567 s each on 16 vCPUs (AMD EPYC, Intel Xeon)."]}